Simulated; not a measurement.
{"film": "amorphous In–Si oxide (In:Si = 14:1)", "defect": "one added H", "series": "Added H atoms in amorphous In–Si oxide (In:Si = 14:1), from site to site", "method": "Plane-wave PAW DFT in our DFT code, at the one k-point (¼, ¼, ¼) and at the film's own fixed lattice. r²SCAN found the structures, with the middle of a smooth cutoff at 330 eV in the searches and then at 540 eV. HSE06, DD-PBE0 and HISS are single points at those structures, at 510 eV. DD-PBE0 has 1/ε∞ = 0.252 of exact exchange, by the film's calculated ε∞, and HISS is a double range-separated hybrid. An even number of electrons was relaxed without spin, and then tested for a lower magnetic state in r²SCAN, but in the hybrids only at saddles with a narrow gap. \"HSE06, relaxed\" is no single point, but has each structure converged again in HSE06. At each charge DFT relaxed starting structures about the site, and for a full shell that stayed there a learned potential proposed more. The lowest form at the site was taken, which needn't be the lowest in the cell. Where hops were searched, it then settled, step by step, into any lower minimum that it reaches with its electrons kept, either over less than 0.2 eV or, if that minimum is no hop away, by a way no higher than its lowest hop. Values are for the settled form unless they say otherwise. H was searched throughout one sphere, of radius 3.5 Å about an O, so its forms lie at different places. At +1 it's a hydroxyl. At −1 it was searched as H⁻ on metal, and separately as a hydroxyl beside two electrons that metals trap within 4.2 Å of the H, and a level takes the lower of those in each method unless it says otherwise. That second search mostly began by drawing two metals together as the O between them made way, or by making room for a lone pair on any Sn, Sb or Ge. It had no learned potential, hops or settling, so how fast its form arises is unknown, and charge 0 wasn't started from it. A hop moves an O or H by over 1.5 Å to another site, or changes what an H is bonded to. It keeps any trapped electrons at every minimum and saddle on its way, and in r²SCAN has a barrier back of at least 0.15 eV. Its barrier is r²SCAN's highest saddle over the start, with no zero-point energy or correction for images. Where it has several, those within 0.1 eV of that one were tested too, and some lower ones, as where its prefactor is large. Its rate adds the waiting time over any of them that lengthens the wait by a quarter or more in some method. An untested one may still be the slowest. A rate is along that one way, and counts no time in any minimum but the start. A hop's end may fall further. A single hop may be undone, so these aren't the activation energies of diffusion. Climbing-image nudged elastic bands (NEBs) ran towards the likeliest neighbouring minima. A saddle was sought at each hump, and any that converged was relaxed down both sides, until saddles, or NEBs with no hump, joined the two ends, or a few rounds had run. The lowest hops found are given, with each sort of end in turn. Rates are from harmonic transition-state theory with quantum modes and no thermal expansion, times Skodje and Truhlar's tunnelling factor for a parabolic barrier. A prefactor is one saddle's rate divided by exp(−barrier/kT), so it includes the zero-point energy, which the barrier leaves out. Every method's rate has r²SCAN's prefactor, in which any other mode within 15 cm⁻¹ of zero counts as 15. The modes are the whole cell's, at the lower cutoff. Structures and charges are r²SCAN's. A metal counts as bonded to O and to H within 2.65 and 2.45 Å for In and 2.15 and 1.95 Å for Si. A bond to O is broken or made if it passes that by 0.15 Å on both sides. Coordinates are in Å from the O, the vacant site, the H or the middle of two H.", "film's_making": "The film is modelled by 6 cubic and periodic cells of 152 atoms, with no surface and no hydrogen of their own. They're fully oxidised (In at +3, Si at +4), so no cation dopes them, and they have no carriers. A learned potential cooled each from a melt, at 30 K/ps from 1,900 to 700 K, at no pressure. Its cations began mixed at random, and cells so small can't show whether they would separate. 1 more of this film's cells was dropped for beginning to crystallise. r²SCAN relaxed the cells to zero pressure, though a cube keeps a shear stress, mostly of 1 to 2 GPa, and aged them: it put a vacancy (neutral, and +2) or a proton at each O, or a hydride beside each metal atom, relaxed, undid that and relaxed again, and kept forms that were over 0.04 eV lower with no O–O or metal–metal bond. A wider search can still find lower ones. A sputtered or ALD film isn't made so, and its structure may differ.", "known_errors": "A random sample of defects was repeated, across some tens of amorphous oxides of In or Sn with various other cations. At the same structures, 55 r²SCAN barriers differed in VASP by 0.04 eV (root mean square; 5% of their mean). Against the RPA at the same structures, 227 barriers differed by 14% of their mean in r²SCAN, 8% in HSE06, 7% in DD-PBE0 and 18% in HISS (root mean squares). On average r²SCAN's were 7% lower, and HISS's 7% higher. The following tests are of the same methods in amorphous In–Ga–Zn oxides, and not in this film. At 34 sites r²SCAN's search was repeated with twice the effort and another seed. Of their 50 lowest barriers, 37 stayed within 0.05 eV. The rest moved by a median of 24%, and three several-fold, mostly as the defect began in another form. At the full cutoff and with opposite finite differences, 12 hops' r²SCAN prefactors moved by 0.08 of a decade (root mean square; 20%), but the harmonic approximation itself wasn't tested. Converged again in cells eight times as large, in r²SCAN at the lower cutoff, 61 barriers moved by 0.10 eV (root mean square; 12% of their mean), and most where the defect rearranges the film widely. Nine more had saddles whose filled level lay over r²SCAN's conduction edge or within 0.3 eV of it, and at least four of those ionised. Even with their electrons kept at the defect, the nine fell by 25% on average (17% in HSE06 at those structures), and two by over 75%. ", "lab_check": "Nothing that this method gives for defects in this film has been checked against measurements. Against six measured amorphous oxides with Sn or Mg, HSE06's gaps were on average 31% too narrow, and HISS's and DD-PBE0's 12 and 15% off (root mean squares). What follows is of the same method in oxides of In, Ga and Zn alone. We found no measurement of single hops in a film, or of H⁻'s, so only H⁺'s long-range diffusion was tested. For H⁺ in crystalline In₂O₃, HSE06's diffusivity at 450 °C was 6 times the measured one, within our bar of 30 times, but its activation energy was 44% (0.21 eV) too high, which misses our bar of 25%. In amorphous InGaZnO₄, HSE06's diffusivity (a geometric mean of eight cells) was off from four measured ones by a factor of 12 (from the logarithms' root mean square), within the bar of 30, being about 12 times too low at 100 °C and 19 times too high at 400. Its activation energy was 54% (0.44 eV) over the slope through those four, which misses the bar of 25%, and the other methods' were 46 to 68% over. The search was widened after the first comparison, in which HSE06 had a factor of 14 and 61%. The four are from one study, by way of a later paper's figure, of films rich in H whose ratio we took to be 1:1:1, and don't lie on one line: deuterium's slope up to 200 °C is 0.89 eV, and H's from 300 °C is 1.29. In crystalline ZnO, where we set no bar as measured slopes disagree, HSE06's diffusivity at 300 °C was about 85 times two measured ones, which traps may lower. Models of films' anneals and transistors' drift that were built on like calculations have missed their tests against measurements.", "cell": {"atoms": "In56 Si4 O92", "side_Å": 12.57, "film's_density_g/cm³": 6.66}, "site": "cell 3, site 77, an O that was chosen at random, apart from its cell's others", "charges": [{"charge": "+1", "start": {"hydrogen_is": "a hydroxyl", "hydrogen": [{"nearest_O_Å": 1.003, "next_O_Å": 1.58, "between_those_O_Å": 2.58, "nearest_O's_metals": "In at 2.14 Å (5 O), In at 2.19 Å (6 O), In at 2.46 Å (6 O)", "Bader_charge_e": 0.62}]}, "search": "17 relaxations at neighbouring places, 36 NEBs and 35 saddles", "hops": [{"hop": "the proton moves to another O", "saddles_on_the_way": 1, "H_moves_Å": [1.99], "film's_change": {"furthest_move": "O by 0.52 Å", "move_over_0.5_Å": "1 O", "bonds_broken": "1 In–O"}, "saddle": {"its_unstable_mode_moves_most": "H", "hydrogen": [{"nearest_O_Å": 0.981, "next_O_Å": 2.08, "between_those_O_Å": 2.8, "nearest_O's_metals": "Si at 1.66 Å (4 O), In at 2.16 Å (5 O)", "Bader_charge_e": 0.63}], "atoms_within_3.5_Å_of_the_moving_H_xyz": "H 0.00 0.00 0.00; O -0.89 0.06 0.40; O 1.12 -1.70 -0.42; O 1.47 1.53 -0.24; Si -2.04 -0.09 -0.80; In -0.45 -0.39 2.46; In 2.39 -0.18 -1.03; O 0.73 -0.01 -2.51; O 1.41 0.53 2.19; O -1.75 1.11 -1.82; Si 1.46 1.94 1.32; O -1.94 -1.53 -1.52; In -0.02 -2.03 -2.25; O 0.08 2.72 1.70; O 0.34 -2.28 2.48; In -0.05 2.01 -2.83", "imaginary_wavenumber_cm⁻¹": 524}, "end": {"hydrogen_is": "a hydroxyl", "hydrogen": [{"nearest_O_Å": 1.028, "next_O_Å": 1.56, "between_those_O_Å": 2.57, "nearest_O's_metals": "Si at 1.66 Å (4 O), In at 2.14 Å (5 O)", "Bader_charge_e": 0.64}]}, "end_over_the_start_eV": {"r²SCAN": 0.55, "HSE06": 0.57, "DD-PBE0": 0.57, "HISS": 0.63, "HSE06, relaxed": 0.56}, "barrier_eV": {"r²SCAN": 0.73, "HSE06": 0.74, "DD-PBE0": 0.74, "HISS": 0.76, "HSE06, relaxed": 0.73}, "barrier's_range_across_methods": {"eV": 0.03, "percent_of_their_mean": 4}, "zero-point_change_eV": -0.02, "rates": {"100 °C": {"prefactor_THz": 21.0, "log10_of_the_rate_per_second": {"r²SCAN": 3.4, "HSE06": 3.4, "DD-PBE0": 3.3, "HISS": 3.0, "HSE06, relaxed": 3.4}, "range_in_decades": 0.4, "H's_rate_over_D's": 1.4}, "250 °C": {"prefactor_THz": 20.0, "log10_of_the_rate_per_second": {"r²SCAN": 6.3, "HSE06": 6.2, "DD-PBE0": 6.2, "HISS": 6.0, "HSE06, relaxed": 6.2}, "range_in_decades": 0.3, "H's_rate_over_D's": 1.3}, "400 °C": {"prefactor_THz": 21.0, "log10_of_the_rate_per_second": {"r²SCAN": 7.8, "HSE06": 7.8, "DD-PBE0": 7.8, "HISS": 7.6, "HSE06, relaxed": 7.8}, "range_in_decades": 0.2, "H's_rate_over_D's": 1.3}}}, {"hop": "the proton moves to another O", "saddles_on_the_way": 3, "at_the_highest": "H turns on its O", "H_moves_Å": [4.55], "film's_change": {"furthest_move": "O by 0.74 Å", "move_over_0.5_Å": "3 O and 1 In", "bonds_broken": "3 In–O", "bonds_made": "2 In–O"}, "saddle": {"its_unstable_mode_moves_most": "H", "hydrogen": [{"nearest_O_Å": 0.96, "next_O_Å": 2.3, "between_those_O_Å": 3.02, "nearest_O's_metals": "In at 2.09 Å (5 O), In at 2.14 Å (6 O)", "Bader_charge_e": 0.51}], "atoms_within_3.5_Å_of_the_moving_H_xyz": "H 0.00 0.00 0.00; O 0.35 0.49 0.75; O 0.83 -0.33 -2.12; In -1.28 0.19 -1.95; In 0.98 -1.16 1.95; In 1.38 2.06 -0.18; O -0.23 2.10 -1.66; O -0.84 -2.17 1.46; In 0.73 -2.31 -1.32; O -1.49 -1.92 -1.55; O 1.96 -2.23 0.38; O -2.89 0.63 -0.72; O -1.88 2.38 1.16; O 3.22 0.91 0.28; O -0.56 -0.13 3.37", "imaginary_wavenumber_cm⁻¹": 456}, "end": {"hydrogen_is": "a hydroxyl", "hydrogen": [{"nearest_O_Å": 0.968, "next_O_Å": 2.13, "between_those_O_Å": 2.65, "nearest_O's_metals": "In at 2.21 Å (5 O), In at 2.27 Å (6 O), In at 2.53 Å (7 O)", "Bader_charge_e": 0.57}]}, "end_over_the_start_eV": {"r²SCAN": 0.53, "HSE06": 0.6, "DD-PBE0": 0.6, "HISS": 0.7}, "barrier_eV": {"r²SCAN": 0.92, "HSE06": 0.98, "DD-PBE0": 0.98, "HISS": 1.06, "HSE06, relaxed": 0.97}, "barrier's_range_across_methods": {"eV": 0.14, "percent_of_their_mean": 14}, "zero-point_change_eV": -0.05, "other_saddles_that_slow_it": [{"over_r²SCAN's_highest_eV": {"r²SCAN": -0.07, "HSE06": -0.02, "DD-PBE0": -0.02, "HISS": 0.06}, "imaginary_wavenumber_cm⁻¹": 688, "zero-point_change_eV": -0.15, "prefactor_THz": {"100 °C": 6400.0, "250 °C": 2200.0, "400 °C": 1300.0}}], "rates": {"100 °C": {"prefactor_THz": 700.0, "log10_of_the_rate_per_second": {"r²SCAN": 2.4, "HSE06": 1.6, "DD-PBE0": 1.6, "HISS": 0.3, "HSE06, relaxed": 1.7}, "range_in_decades": 2.1, "H's_rate_over_D's": 1.4}, "250 °C": {"prefactor_THz": 660.0, "log10_of_the_rate_per_second": {"r²SCAN": 5.9, "HSE06": 5.3, "DD-PBE0": 5.3, "HISS": 4.3, "HSE06, relaxed": 5.4}, "range_in_decades": 1.6, "H's_rate_over_D's": 1.3}, "400 °C": {"prefactor_THz": 680.0, "log10_of_the_rate_per_second": {"r²SCAN": 7.9, "HSE06": 7.4, "DD-PBE0": 7.4, "HISS": 6.5, "HSE06, relaxed": 7.4}, "range_in_decades": 1.4, "H's_rate_over_D's": 1.3}}, "notes": ["At the end, relaxing in HSE06 led to another structure, with a move of 0.8 Å, so that has no value.", "Its rates, and H's over D's (in r²SCAN), count the other saddle given too, while the barrier and the prefactor beside them are those of r²SCAN's highest alone. A height over it is from single points at both saddles, as the search left them, with spin tested only at a narrow gap. Relaxed HSE06 takes HSE06's."]}, {"hop": "the proton moves to another O", "saddles_on_the_way": 2, "H_moves_Å": [2.0], "film's_change": {"furthest_move": "O by 0.71 Å", "move_over_0.5_Å": "1 O", "bonds_broken": "2 In–O", "bonds_made": "2 In–O"}, "saddle": {"its_unstable_mode_moves_most": "H", "hydrogen": [{"nearest_O_Å": 1.189, "next_O_Å": 1.25, "between_those_O_Å": 2.37, "nearest_O's_metals": "In at 2.14 Å (5 O), In at 2.19 Å (6 O), In at 2.43 Å (6 O)", "Bader_charge_e": 0.61}], "atoms_within_3.5_Å_of_the_moving_H_xyz": "H 0.00 0.00 0.00; O 0.86 0.72 -0.39; O -0.40 -1.03 0.58; In 1.66 -0.46 1.28; In -0.52 0.87 -2.39; O -0.76 -1.22 -2.25; O 0.10 0.59 2.70; In -1.76 -0.49 2.13; In 1.53 -1.48 -2.00; In -1.26 -2.58 -0.55; O -1.13 2.78 0.50; O -2.33 1.36 -1.46; O 2.65 -1.67 -0.20; In 1.89 2.56 -0.78; O 1.60 0.44 -2.99", "imaginary_wavenumber_cm⁻¹": 964}, "end": {"hydrogen_is": "a hydroxyl", "hydrogen": [{"nearest_O_Å": 0.984, "next_O_Å": 1.77, "between_those_O_Å": 2.58, "nearest_O's_metals": "In at 2.14 Å (5 O), In at 2.20 Å (5 O), In at 2.32 Å (6 O)", "Bader_charge_e": 0.6}]}, "end_over_the_start_eV": {"r²SCAN": 0.83, "HSE06": 0.92, "DD-PBE0": 0.92, "HISS": 1.03, "HSE06, relaxed": 0.92}, "barrier_eV": {"r²SCAN": 1.06, "HSE06": 1.19, "DD-PBE0": 1.19, "HISS": 1.36, "HSE06, relaxed": 1.19}, "barrier's_range_across_methods": {"eV": 0.3, "percent_of_their_mean": 25}, "zero-point_change_eV": -0.17, "rates": {"100 °C": {"prefactor_THz": 9300.0, "log10_of_the_rate_per_second": {"r²SCAN": 1.6, "HSE06": 0.0, "DD-PBE0": -0.1, "HISS": -2.4, "HSE06, relaxed": -0.1}, "range_in_decades": 4.0, "H's_rate_over_D's": 3.6}, "250 °C": {"prefactor_THz": 2600.0, "log10_of_the_rate_per_second": {"r²SCAN": 5.2, "HSE06": 4.0, "DD-PBE0": 4.0, "HISS": 2.3, "HSE06, relaxed": 3.9}, "range_in_decades": 2.9, "H's_rate_over_D's": 2.6}, "400 °C": {"prefactor_THz": 1400.0, "log10_of_the_rate_per_second": {"r²SCAN": 7.2, "HSE06": 6.3, "DD-PBE0": 6.2, "HISS": 5.0, "HSE06, relaxed": 6.2}, "range_in_decades": 2.2, "H's_rate_over_D's": 2.1}}, "notes": ["Its prefactor is unusually large, as the modes are much softer at the saddle. The harmonic rate may be too high, or another of its saddles may limit it."]}]}, {"charge": "−1", "start": {"hydrogen_is": "H on metal", "hydrogen": [{"nearest_O_Å": 2.66, "its_metals": "In at 1.96 Å (5 O), In at 1.98 Å (5 O), In at 2.23 Å (5 O)", "Bader_charge_e": -0.49}]}, "search": "22 relaxations at neighbouring places, 12 NEBs and 18 saddles", "ionising": "It can give electrons to the conduction band, as it becomes a hydroxyl. In r²SCAN the lowest such way found has its top 1.59 eV over the start. That is only an upper bound, and has no rate, since the band lies well over its true edge at this k-point.", "hops": [{"hop": "H moves among the metals", "saddles_on_the_way": 1, "H_moves_Å": [2.23], "film's_change": {"furthest_move": "O by 1.90 Å", "move_over_0.5_Å": "7 O and 1 In", "bonds_broken": "6 In–O", "bonds_made": "5 In–O"}, "saddle": {"its_unstable_mode_moves_most": "H", "hydrogen": [{"nearest_O_Å": 2.273, "its_metals": "In at 1.75 Å (4 O), In at 2.40 Å (5 O)", "Bader_charge_e": -0.36}], "atoms_within_3.5_Å_of_the_moving_H_xyz": "H 0.00 0.00 0.00; In -1.23 1.24 0.15; O 0.45 -0.90 -2.04; In 0.62 -1.73 1.55; O 2.56 0.37 -0.25; O 0.18 2.12 1.52; O -0.88 -2.57 0.38; O -1.19 -0.63 2.43; In 1.76 0.84 -2.11; O -2.90 -0.13 -0.19; In 2.19 1.41 1.54; In -0.31 -2.82 -1.57; O 1.92 -0.48 2.57; In -1.37 -0.36 -2.97; O 1.10 2.88 -1.36; In -2.59 -1.81 1.31; O -1.96 2.64 -1.15", "imaginary_wavenumber_cm⁻¹": 68}, "end": {"hydrogen_is": "H on metal", "hydrogen": [{"nearest_O_Å": 2.285, "its_metals": "In at 1.87 Å (5 O), In at 1.91 Å (5 O)", "Bader_charge_e": -0.42}]}, "end_over_the_start_eV": {"r²SCAN": 0.88, "HSE06": 0.97, "DD-PBE0": 0.98, "HISS": 1.16, "HSE06, relaxed": 0.97}, "barrier_eV": {"r²SCAN": 1.04, "HSE06": 1.12, "DD-PBE0": 1.12, "HISS": 1.31, "HSE06, relaxed": 1.1}, "barrier's_range_across_methods": {"eV": 0.26, "percent_of_their_mean": 23}, "zero-point_change_eV": -0.04, "rates": {"100 °C": {"prefactor_THz": 41.0, "log10_of_the_rate_per_second": {"r²SCAN": -0.5, "HSE06": -1.5, "DD-PBE0": -1.5, "HISS": -4.1, "HSE06, relaxed": -1.2}, "range_in_decades": 3.6, "H's_rate_over_D's": 1.0}, "250 °C": {"prefactor_THz": 38.0, "log10_of_the_rate_per_second": {"r²SCAN": 3.5, "HSE06": 2.8, "DD-PBE0": 2.8, "HISS": 1.0, "HSE06, relaxed": 3.0}, "range_in_decades": 2.5, "H's_rate_over_D's": 1.0}, "400 °C": {"prefactor_THz": 37.0, "log10_of_the_rate_per_second": {"r²SCAN": 5.8, "HSE06": 5.2, "DD-PBE0": 5.2, "HISS": 3.8, "HSE06, relaxed": 5.4}, "range_in_decades": 2.0, "H's_rate_over_D's": 1.0}}}, {"hop": "from H on metal to a hydroxyl", "saddles_on_the_way": 1, "H_moves_Å": [2.47], "film's_change": {"furthest_move": "In by 0.39 Å"}, "saddle": {"its_unstable_mode_moves_most": "H", "hydrogen": [{"nearest_O_Å": 1.463, "its_metals": "In at 2.18 Å (5 O), In at 2.28 Å (5 O), In at 2.28 Å (5 O)", "Bader_charge_e": -0.14}], "atoms_within_3.5_Å_of_the_moving_H_xyz": "H 0.00 0.00 0.00; O 0.99 -1.01 -0.38; In -1.34 0.25 -1.70; In -1.23 1.42 1.29; In 1.76 1.23 -0.76; In -0.46 -2.53 -0.32; O 0.73 0.49 -2.58; O 2.49 0.76 1.10; O -0.97 -2.27 1.64; O -2.14 -1.70 -1.23; O -3.03 0.26 1.08; O -1.09 -0.02 3.13; In 0.54 -1.52 2.92; O 1.08 3.31 -0.14; O 0.16 2.42 2.52", "imaginary_wavenumber_cm⁻¹": 1344}, "end": {"hydrogen_is": "a hydroxyl", "hydrogen": [{"nearest_O_Å": 1.001, "next_O_Å": 1.63, "between_those_O_Å": 2.57, "nearest_O's_metals": "In at 2.13 Å (5 O), In at 2.18 Å (5 O)", "Bader_charge_e": 0.61}], "trapped_electrons": {"of_the_highest_filled_level": "In with 5 O has 15% (and gains 0.49 e), In with 5 O has 14% (and gains 0.46 e), In with 4 O has 6% (and gains 0.18 e)", "closest_of_those_metals": "In–In at 3.09 Å, against 3.41 in the perfect film"}}, "end_over_the_start_eV": {"r²SCAN": -0.55, "HSE06": -0.63, "DD-PBE0": -0.61, "HISS": -0.44, "HSE06, relaxed": -0.63}, "barrier_eV": {"r²SCAN": 1.06, "HSE06": 1.19, "DD-PBE0": 1.2, "HISS": 1.53, "HSE06, relaxed": 1.17}, "barrier's_range_across_methods": {"eV": 0.46, "percent_of_their_mean": 37}, "zero-point_change_eV": -0.12, "rates": {"100 °C": {"prefactor_THz": 28000.0, "log10_of_the_rate_per_second": {"HSE06": 0.4, "DD-PBE0": 0.2, "HISS": -4.2, "HSE06, relaxed": 0.6}, "range_in_decades": 4.8, "H's_rate_over_D's": 4.5}, "250 °C": {"prefactor_THz": 6700.0, "log10_of_the_rate_per_second": {"HSE06": 4.4, "DD-PBE0": 4.2, "HISS": 1.1, "HSE06, relaxed": 4.5}, "range_in_decades": 3.4, "H's_rate_over_D's": 2.2}, "400 °C": {"prefactor_THz": 4000.0, "log10_of_the_rate_per_second": {"HSE06": 6.7, "DD-PBE0": 6.6, "HISS": 4.2, "HSE06, relaxed": 6.8}, "range_in_decades": 2.7, "H's_rate_over_D's": 1.8}}, "notes": ["At the saddle, in r²SCAN, the highest filled level lies over the conduction edge or within 0.3 eV of it, so in a larger cell the band may take its electrons.", "At the end, in r²SCAN, the highest filled level lies over the conduction edge or within 0.3 eV of it, so in a larger cell the band may take its electrons.", "Its prefactor is unusually large, as the modes are much softer at the saddle. The harmonic rate may be too high."]}]}], "note_on_the_runs": "A run of rough relaxations has up to four, with the time of all and the steps of the longest.", "run_times": ["rough r²SCAN relaxations of a search, in our DFT code, 11 runs (153 atoms): 174 to 1,425 s each on 4 vCPUs (AMD EPYC, Intel Xeon).", "rough r²SCAN bands, with their saddles and descents, in our DFT code, 48 runs (153 atoms): 188 to 3,817 s each on 4 vCPUs (AMD EPYC, Intel Xeon).", "r²SCAN saddle search and single point, in our DFT code, 6 runs (153 atoms): 256 to 868 s each on 8 vCPUs (AMD EPYC, Intel Xeon).", "single points in HSE06, DD-PBE0, HISS, with the search for lower states, in our DFT code, 10 runs (153 atoms): 532 to 1,140 s each on 16 vCPUs (AMD EPYC).", "HSE06 saddle search and single point, in our DFT code, 5 runs (153 atoms): 576 to 1,488 s each on 16 vCPUs (AMD EPYC, Intel Xeon).", "r²SCAN relaxation and single point, in our DFT code, 5 runs (153 atoms): 143 to 274 s each on 8 vCPUs (AMD EPYC, Intel Xeon).", "HSE06 relaxation and single point, in our DFT code, 5 runs (153 atoms): 304 to 435 s each on 16 vCPUs (AMD EPYC).", "the whole cell's rough r²SCAN force constants, by finite differences, in our DFT code, 8 runs (153 atoms): 131 to 189 s each on one H100.", "single points in r²SCAN, HSE06, DD-PBE0, HISS, with the search for lower states, in our DFT code, 2 runs (153 atoms): 42 to 46 s each on one H100."]}